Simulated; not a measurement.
{"formula": "Sc5SiS4", "space_group": "I4/m", "property": "phonon spectrum", "method": {"name": "harmonic phonons by finite displacements in r²SCAN", "program": "The DFT code for the forces and phonopy 4.13 for the interpolation, with our own scripts for the force constants and sums", "known_error": "In our tests on crystals that r²SCAN makes metals without moments, the entropy at 298 K was typically 2% from the measured one and at worst 13% too low (13 crystals), the highest optical frequency at Γ, without any longitudinal shift, typically 4% and at worst 14% (14), and the zone's boundary wasn't tested."}, "notes": ["The force constants are from frozen waves at 4 distinct wavevectors, on a superlattice that is at least 10 Å across.", "The electrons are smeared by 0.15 eV, which weakens any anomaly that comes from the Fermi surface.", "The sums over the modes are given whether or not the crystal survives to each temperature, and leave out anharmonicity, thermal expansion and the electrons' part.", "The k-points can move a metal's low modes far: in our tests a denser mesh raised one by half in one metal, and made a large imaginary one real in another.", "An instability that the Fermi surface causes between the calculated wavevectors could be missed, as could a weak one to a uniform strain.", "The Debye temperature is that of a Debye spectrum with the same mean frequency, and can lie far from the usual one, which rests on the sound waves.", "The dispersion's lines are in the reciprocal axes of the conventional cell, and run from Γ up to the wave that doubles the primitive cell. A point with * is interpolated, which is least sure for the lowest branches, and can make a real mode imaginary.", "Wavevectors q are in the reciprocal axes of the conventional cell. After ≡ comes the shortest equivalent one."], "structure": {"cell": {"a": 8.34, "c": 5.26}, "sites": [["Sc", "2a", 0, 0, 0], ["Sc", "8h", 0.2035, 0.4022, 0], ["Si", "2b", 0, 0, 0.5], ["S", "8h", 0.0995, 0.6981, 0]], "relaxed_in": "r²SCAN", "starting_structure": "a calculated one from the Alexandria database"}, "values": {"has_imaginary_modes": false, "highest_frequency_cm-1": 390, "optical_frequencies_at_gamma_cm-1": [145, 145, 148, 153, 157, 159, 159, 173, 179, 179, 202, 206, 272, 274, 274, 278, 291, 297, 298, 298, 298, 298, 299, 301, 376, 376, 390], "frequencies_at_zone_boundary_cm-1": {"q = (1/2, 1/2, 0)": [95, 97, 112, 122, 134, 137, 152, 153, 154, 155, 164, 169, 173, 193, 196, 270, 275, 279, 280, 290, 294, 295, 297, 297, 297, 300, 302, 368, 374, 390], "q = (0, 0, 1) ≡ (1, 0, 0)": [117, 121, 121, 125, 126, 126, 133, 139, 139, 148, 158, 175, 175, 189, 189, 272, 274, 274, 282, 290, 290, 292, 294, 295, 298, 298, 304, 371, 371, 388], "q = (1/2, 0, 1/2)": [122, 127, 142, 150, 151, 155, 169, 170, 172, 177, 187, 194, 204, 213, 237, 259, 263, 267, 270, 273, 284, 284, 288, 292, 295, 299, 302, 345, 375, 378]}, "dispersion_cm-1": {"(ζ, 0, 0)": {"ζ = 0": [0, 0, 0, 145, 145, 148, 153, 157, 159, 159, 173, 179, 179, 202, 206, 272, 274, 274, 278, 291, 297, 298, 298, 298, 298, 299, 301, 376, 376, 390], "ζ = 1/2*": [66, 76, 124, 125, 136, 141, 144, 150, 154, 155, 162, 172, 179, 193, 204, 262, 278, 279, 286, 287, 291, 294, 296, 297, 298, 299, 303, 370, 374, 390], "ζ = 1": [117, 121, 121, 125, 126, 126, 133, 139, 139, 148, 158, 175, 175, 189, 189, 272, 274, 274, 282, 290, 290, 292, 294, 295, 298, 298, 304, 371, 371, 388]}, "(ζ, ζ, 0)": {"ζ = 0": [0, 0, 0, 145, 145, 148, 153, 157, 159, 159, 173, 179, 179, 202, 206, 272, 274, 274, 278, 291, 297, 298, 298, 298, 298, 299, 301, 376, 376, 390], "ζ = 1/4*": [47, 62, 97, 132, 140, 149, 150, 151, 155, 155, 160, 174, 188, 198, 201, 268, 275, 276, 286, 289, 294, 295, 297, 298, 298, 300, 302, 372, 375, 390], "ζ = 1/2": [95, 97, 112, 122, 134, 137, 152, 153, 154, 155, 164, 169, 173, 193, 196, 270, 275, 279, 280, 290, 294, 295, 297, 297, 297, 300, 302, 368, 374, 390]}, "(0, 0, ζ)": {"ζ = 0": [0, 0, 0, 145, 145, 148, 153, 157, 159, 159, 173, 179, 179, 202, 206, 272, 274, 274, 278, 291, 297, 298, 298, 298, 298, 299, 301, 376, 376, 390], "ζ = 1/2*": [101, 101, 152, 158, 158, 163, 167, 167, 169, 177, 193, 193, 206, 209, 235, 263, 263, 264, 271, 272, 283, 283, 286, 292, 299, 299, 302, 346, 377, 377], "ζ = 1": [117, 121, 121, 125, 126, 126, 133, 139, 139, 148, 158, 175, 175, 189, 189, 272, 274, 274, 282, 290, 290, 292, 294, 295, 298, 298, 304, 371, 371, 388]}}, "density_of_states": {"bin_width_cm-1": 20, "percent_of_modes": [0, 0, 0, 1, 1, 3, 6, 15, 11, 7, 4, 1, 0, 13, 23, 3, 0, 1, 8, 1]}, "mean_frequency_cm-1": 231, "mean_frequency_by_element_cm-1": {"Sc": 189, "Si": 329, "S": 258}, "debye_temperature_of_the_mean_frequency_K": 443, "widest_gap_cm-1": 41, "branch_groups": [{"branches": 15, "range_cm-1": [0, 237], "kinetic_energy_percent": {"Sc": 81, "S": 16}}, {"branches": 12, "range_cm-1": [259, 304], "kinetic_energy_percent": {"S": 80, "Sc": 19}}, {"branches": 3, "range_cm-1": [345, 390], "kinetic_energy_percent": {"Si": 79, "Sc": 19}}], "zero_point_energy_meV_per_atom": 42.9, "vibrational_free_energy_meV_per_atom": {"50 K": 43, "100 K": 41, "200 K": 29, "298 K": 7, "600 K": -100, "1000 K": -302}, "vibrational_entropy_J_per_K_mol_atoms": {"50 K": 1.1, "100 K": 5.9, "200 K": 16.9, "298 K": 25.4, "600 K": 41.8, "1000 K": 54.3}, "isochoric_heat_capacity_J_per_K_mol_atoms": {"50 K": 3.3, "100 K": 11.4, "200 K": 19.7, "298 K": 22.3, "600 K": 24.2, "1000 K": 24.7}, "isochoric_specific_heat_at_298_K_J_per_g_K": 0.585, "mean_on_site_force_constant_N_per_m": {"Sc": 106, "Si": 192, "S": 133}, "rms_displacement_along_one_axis_at_298_K_Å": {"Sc": 0.082, "Si": 0.072, "S": 0.075}, "rms_displacement_along_one_axis_at_0_K_Å": {"Sc": 0.047, "Si": 0.046, "S": 0.048}, "rms_displacement_by_axis_at_298_K_Å": {"Sc": {"c": 0.083, "perpendicular to c": 0.082}, "Si": {"c": 0.071, "perpendicular to c": 0.072}, "S": {"c": 0.075, "perpendicular to c": 0.075}}}, "ground_state": {"method": "r²SCAN", "program": "dft", "energy_above_hull_meV_per_atom": 2, "magnetic_order": "none"}, "notes_on_the_results": {"notes": ["The zone's boundary is listed only where a wave doubles the cell. The softest mode there has 62% of its kinetic energy on Sc, 23% on S and 14% on Si, and moves the atoms mostly along c."]}, "run_times": {"this_property": ["r²SCAN single point, 46 runs: from 16 s (10 atoms, 504 k-points) to 1.8 min (20 atoms, 252 k-points) on 16 vCPUs, summing to 38 min.", "phonopy, phonon spectrum and thermal properties from given force constants (10 atoms): 2 s on 4 vCPUs (AMD EPYC).", "phonopy, phonon density of states from given force constants (10 atoms): 1 s on 4 vCPUs (AMD EPYC).", "phonopy, phonon dispersion from given force constants (10 atoms): 1 s on 4 vCPUs (AMD EPYC).", "Together these used 10 vCPU-hours."]}}